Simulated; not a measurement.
{"material": "monolayer h-BN on Hf(0001)", "family": "monolayer boron nitride on conductors", "design": {"channel": "h-BN", "contact": "Hf", "face": null}, "system": "monolayer h-BN on Hf(0001)", "channel": "h-BN", "contact": "Hf", "contact_structure": "hcp", "contact_face": "(0001)", "method": "One unstrained sheet on a slab of the contact, relaxed in r²SCAN+rVV10 by our DFT code, with 0.1 eV of Gaussian smearing, from a structure that the learned potential PET-MAD had chosen and relaxed. The free sheet's HSE06 band edges, with spin–orbit shifts from r²SCAN in VASP, are placed by the electrostatic potential at the sheet's innermost atoms. The values are the cells' weighted mean.", "check_against_measurements": {"summary": "Against published spectra on nine clean conductors (graphite, and faces of Cu, Ni, Pt, Ir, Rh and Ru, such as those of Fernandez et al.), the hole barriers were all too low, by 0.49 eV on average. The change from one contact to another was 0.40 eV off (root mean square), against 0.93 for predicting no change, or 0.39 against 0.52 without Ni. Rh counts at the upper of its two bands, and Ru at an upper band that was read by eye from a figure of Brugger et al. (2008). With the value that they state, the change is 1.14 eV off, against 1.44. A tenth measured contact gave no result. The other properties, the metallic compounds and the layered conductors but graphite weren't compared. These figures are from single relaxations, with no second start close to the contact.", "properties": {"hole barrier": {"bar": "missed, with an error in a change of 1.14 eV if Ru counts at its source's own value, against a bar of 0.40 and 1.44 for predicting no change, though the least resolved change rests on the 0.40 eV that its upper band gives", "least_change_taken_as_resolved": "0.4 eV"}}}, "known_limit": "A grown sheet's large moiré, with its tightly and loosely bound regions, isn't represented. Free h-BN's calculated conduction edge lies at Γ and near the vacuum level, so it is probably a diffuse state outside the sheet, which a contact would move. It was shifted rigidly all the same. The barrier to the sheet's own band at K is about 0.5 eV higher.", "limits": "This is an ideal, clean and static contact to an undoped sheet, unlike a metal that is evaporated straight onto one. The free sheet's edges are moved rigidly, which leaves out the contact's screening of the gap and the mixing of their states. Barriers read from transistors can be far lower. Only pure Fe, Co and Ni have spin, and no charge density wave is looked for, though a contact's free top layer can relax into one. The sheet can shift one thin slab's work function by up to about 0.3 eV.", "caution": "Some of these results are doubtful; see the notes after them.", "definitions": "The electron barrier is the sheet's conduction edge less the Fermi level, and the hole barrier the Fermi level less its valence edge. The spacing is between the two facing planes of atoms. The work of separation parts the two without letting either relax.", "free_sheet": {"structure": "honeycomb", "lattice_A": [2.499, 2.499], "ionisation_energy_eV": 6.576, "electron_affinity_eV": 0.955}, "values": {"electron_barrier_eV": 2.026, "hole_barrier_eV": 3.594, "work_function_of_slab_underside_eV": 4.571, "vacuum_level_change_on_adding_sheet_eV": -1.172, "rigid_work_of_separation_J_per_m2": 1.585, "spacing_between_outer_planes_A": 2.466}, "cells": [{"contact_thickness": "4 planes", "contact_strains": [-0.0027, -0.0027], "area_A2": 113.61, "weight": 0.5, "values": {"electron_barrier_eV": 2.036, "hole_barrier_eV": 3.585, "work_function_of_slab_underside_eV": 4.574, "vacuum_level_change_on_adding_sheet_eV": -1.16, "rigid_work_of_separation_J_per_m2": 1.511, "spacing_between_outer_planes_A": 2.542}, "largest_force_eV_per_A": 0.035, "structure_from_learned_potential": {"cell_A": [[-3.749, 10.823, 0.0], [-7.498, -8.658, 0.0], [0.0, 0.0, 25.669]], "symbols": ["B", "N", "B", "N", "B", "N", "B", "N", "B", "N", "B", "N", "B", "N", "B", "N", "B", "N", "B", "N", "B", "N", "B", "N", "B", "N", "B", "N", "B", "N", "B", "N", "B", "N", "B", "N", "B", "N", "B", "N", "B", "N", "Hf", "Hf", "Hf", "Hf", "Hf", "Hf", "Hf", "Hf", "Hf", "Hf", "Hf", "Hf", "Hf", "Hf", "Hf", "Hf", "Hf", "Hf", "Hf", "Hf", "Hf", "Hf", "Hf", "Hf", "Hf", "Hf", "Hf", "Hf", "Hf", "Hf", "Hf", "Hf", "Hf", "Hf", "Hf", "Hf", "Hf", "Hf", "Hf", "Hf", "Hf", "Hf", "Hf", "Hf", "Hf", "Hf", "Hf", "Hf", "Hf", "Hf", "Hf", "Hf"], "positions_A": [[-10.279, -0.263, 18.614], [-10.277, 1.179, 18.645], [-11.528, 1.901, 18.667], [-11.527, 3.345, 18.656], [-12.776, 4.065, 18.634], [-12.776, 5.508, 18.587], [-14.027, 6.23, 18.586], [-14.027, 7.674, 18.572], [-9.03, 1.9, 18.626], [-9.028, 3.344, 18.628], [-10.278, 4.064, 18.621], [-10.276, 5.508, 18.577], [-11.527, 6.229, 18.551], [-11.527, 7.673, 18.519], [-12.778, 8.396, 18.54], [-12.777, 9.839, 18.565], [-7.779, 4.065, 18.615], [-7.778, 5.509, 18.608], [-9.026, 6.23, 18.579], [-9.026, 7.674, 18.568], [-10.276, 8.396, 18.536], [-10.276, 9.84, 18.556], [-11.528, 10.561, 18.567], [-11.527, 12.003, 18.603], [-6.529, 6.232, 18.62], [-6.529, 7.674, 18.636], [-7.776, 8.397, 18.611], [-7.777, 9.839, 18.631], [-9.025, 10.56, 18.597], [-9.026, 12.003, 18.613], [-10.277, 12.724, 18.607], [-10.277, 14.168, 18.615], [-4.031, 6.232, 18.604], [-4.029, 7.673, 18.634], [-5.279, 8.396, 18.656], [-5.278, 9.839, 18.669], [-6.527, 10.56, 18.657], [-6.527, 12.004, 18.65], [-7.776, 12.724, 18.626], [-7.778, 14.167, 18.614], [-9.028, 14.89, 18.613], [-9.028, 16.333, 18.618], [0.007, -0.006, 14.492], [-1.725, 2.66, 14.481], [-3.168, -0.172, 14.488], [-4.61, -3.003, 14.479], [-6.049, -5.833, 14.484], [-3.454, 5.322, 14.481], [-4.899, 2.492, 14.487], [-6.34, -0.338, 14.48], [-7.781, -3.17, 14.491], [-5.185, 7.986, 14.493], [-6.628, 5.155, 14.484], [-8.068, 2.326, 14.483], [-9.511, -0.506, 14.48], [-1.538, -0.999, 12.07], [-3.268, 1.665, 12.07], [-4.71, -1.166, 12.07], [-6.152, -3.996, 12.07], [-7.594, -6.827, 12.07], [-4.999, 4.329, 12.07], [-6.441, 1.498, 12.07], [-7.883, -1.332, 12.07], [-1.826, 4.496, 12.07], [-6.729, 6.993, 12.07], [-8.171, 4.163, 12.07], [-9.613, 1.332, 12.07], [-3.557, 7.16, 12.07], [0.0, 0.0, 9.418], [-1.73, 2.664, 9.418], [-3.172, -0.166, 9.418], [-4.614, -2.997, 9.418], [-6.056, -5.828, 9.418], [-3.461, 5.328, 9.418], [-4.903, 2.498, 9.418], [-6.345, -0.333, 9.418], [-7.787, -3.164, 9.418], [-5.191, 7.992, 9.418], [-6.633, 5.162, 9.418], [-8.075, 2.331, 9.418], [-9.517, -0.5, 9.418], [-1.538, -0.999, 7.0], [-3.268, 1.665, 7.0], [-4.71, -1.166, 7.0], [-6.152, -3.996, 7.0], [-7.594, -6.827, 7.0], [-4.999, 4.329, 7.0], [-6.441, 1.498, 7.0], [-7.883, -1.332, 7.0], [-1.826, 4.496, 7.0], [-6.729, 6.993, 7.0], [-8.171, 4.163, 7.0], [-9.613, 1.332, 7.0], [-3.557, 7.16, 7.0]]}, "structure_after_dft": {"cell_A": [[-3.749, 10.823, 0.0], [-7.498, -8.658, 0.0], [0.0, 0.0, 25.669]], "symbols": ["B", "N", "B", "N", "B", "N", "B", "N", "B", "N", "B", "N", "B", "N", "B", "N", "B", "N", "B", "N", "B", "N", "B", "N", "B", "N", "B", "N", "B", "N", "B", "N", "B", "N", "B", "N", "B", "N", "B", "N", "B", "N", "Hf", "Hf", "Hf", "Hf", "Hf", "Hf", "Hf", "Hf", "Hf", "Hf", "Hf", "Hf", "Hf", "Hf", "Hf", "Hf", "Hf", "Hf", "Hf", "Hf", "Hf", "Hf", "Hf", "Hf", "Hf", "Hf", "Hf", "Hf", "Hf", "Hf", "Hf", "Hf", "Hf", "Hf", "Hf", "Hf", "Hf", "Hf", "Hf", "Hf", "Hf", "Hf", "Hf", "Hf", "Hf", "Hf", "Hf", "Hf", "Hf", "Hf", "Hf", "Hf"], "positions_A": [[-10.299, -0.268, 17.071], [-10.288, 1.164, 17.363], [-11.535, 1.895, 17.458], [-11.525, 3.33, 17.216], [-12.783, 4.05, 17.088], [-12.791, 5.411, 16.6], [-14.072, 6.158, 16.375], [-14.102, 7.652, 16.565], [-9.058, 1.887, 17.142], [-9.035, 3.321, 17.003], [-10.295, 4.055, 16.916], [-10.244, 5.45, 16.568], [-11.526, 6.17, 16.25], [-11.537, 7.666, 16.416], [-12.838, 8.402, 16.247], [-12.863, 9.879, 16.593], [-7.8, 4.066, 16.814], [-7.733, 5.51, 16.833], [-8.965, 6.224, 16.363], [-8.958, 7.708, 16.592], [-10.248, 8.424, 16.244], [-10.266, 9.895, 16.562], [-11.575, 10.616, 16.367], [-11.575, 12.04, 16.835], [-6.535, 6.244, 17.133], [-6.546, 7.672, 17.351], [-7.781, 8.398, 17.068], [-7.784, 9.847, 17.192], [-9.029, 10.551, 16.894], [-9.026, 12.008, 17.0], [-10.289, 12.704, 16.816], [-10.287, 14.16, 16.811], [-4.042, 6.232, 16.892], [-4.054, 7.663, 17.19], [-5.29, 8.388, 17.444], [-5.288, 9.831, 17.614], [-6.539, 10.554, 17.451], [-6.531, 12.001, 17.372], [-7.772, 12.704, 17.147], [-7.807, 14.107, 16.843], [-9.026, 14.888, 16.815], [-9.055, 16.33, 16.993], [-0.046, -0.013, 14.205], [-1.763, 2.747, 14.322], [-3.145, -0.197, 14.211], [-4.675, -3.066, 14.315], [-6.113, -5.759, 14.262], [-3.377, 5.342, 14.258], [-4.948, 2.505, 14.704], [-6.375, -0.412, 14.257], [-7.788, -3.163, 14.126], [-5.179, 8.033, 14.217], [-6.617, 5.12, 14.69], [-8.052, 2.356, 14.686], [-9.432, -0.516, 14.314], [-1.538, -0.999, 11.838], [-3.268, 1.665, 11.838], [-4.71, -1.166, 11.838], [-6.152, -3.996, 11.838], [-7.594, -6.827, 11.838], [-4.999, 4.329, 11.838], [-6.441, 1.498, 11.838], [-7.883, -1.332, 11.838], [-1.826, 4.496, 11.838], [-6.729, 6.993, 11.838], [-8.171, 4.163, 11.838], [-9.613, 1.332, 11.838], [-3.557, 7.16, 11.838], [0.0, 0.0, 9.224], [-1.73, 2.664, 9.224], [-3.172, -0.166, 9.224], [-4.614, -2.997, 9.224], [-6.056, -5.828, 9.224], [-3.461, 5.328, 9.224], [-4.903, 2.498, 9.224], [-6.345, -0.333, 9.224], [-7.787, -3.164, 9.224], [-5.191, 7.992, 9.224], [-6.633, 5.162, 9.224], [-8.075, 2.331, 9.224], [-9.517, -0.5, 9.224], [-1.538, -0.999, 6.862], [-3.268, 1.665, 6.862], [-4.71, -1.166, 6.862], [-6.152, -3.996, 6.862], [-7.594, -6.827, 6.862], [-4.999, 4.329, 6.862], [-6.441, 1.498, 6.862], [-7.883, -1.332, 6.862], [-1.826, 4.496, 6.862], [-6.729, 6.993, 6.862], [-8.171, 4.163, 6.862], [-9.613, 1.332, 6.862], [-3.557, 7.16, 6.862]]}}, {"contact_thickness": "5 planes", "contact_strains": [-0.0027, -0.0027], "area_A2": 113.61, "weight": 0.5, "values": {"electron_barrier_eV": 2.017, "hole_barrier_eV": 3.604, "work_function_of_slab_underside_eV": 4.568, "vacuum_level_change_on_adding_sheet_eV": -1.185, "rigid_work_of_separation_J_per_m2": 1.659, "spacing_between_outer_planes_A": 2.391}, "largest_force_eV_per_A": 0.03, "structure_from_learned_potential": {"cell_A": [[-3.749, 10.823, 0.0], [-7.498, -8.658, 0.0], [0.0, 0.0, 28.215]], "symbols": ["B", "N", "B", "N", "B", "N", "B", "N", "B", "N", "B", "N", "B", "N", "B", "N", "B", "N", "B", "N", "B", "N", "B", "N", "B", "N", "B", "N", "B", "N", "B", "N", "B", "N", "B", "N", "B", "N", "B", "N", "B", "N", "Hf", "Hf", "Hf", "Hf", "Hf", "Hf", "Hf", "Hf", "Hf", "Hf", "Hf", "Hf", "Hf", "Hf", "Hf", "Hf", "Hf", "Hf", "Hf", "Hf", "Hf", "Hf", "Hf", "Hf", "Hf", "Hf", "Hf", "Hf", "Hf", "Hf", "Hf", "Hf", "Hf", "Hf", "Hf", "Hf", "Hf", "Hf", "Hf", "Hf", "Hf", "Hf", "Hf", "Hf", "Hf", "Hf", "Hf", "Hf", "Hf", "Hf", "Hf", "Hf", "Hf", "Hf", "Hf", "Hf", "Hf", "Hf", "Hf", "Hf", "Hf", "Hf", "Hf", "Hf", "Hf"], "positions_A": [[-10.283, -0.258, 21.155], [-10.281, 1.184, 21.188], [-11.531, 1.905, 21.21], [-11.531, 3.35, 21.196], [-12.78, 4.069, 21.172], [-12.78, 5.513, 21.123], [-14.031, 6.235, 21.122], [-14.031, 7.678, 21.108], [-9.033, 1.905, 21.166], [-9.032, 3.348, 21.166], [-10.282, 4.069, 21.159], [-10.281, 5.512, 21.114], [-11.531, 6.233, 21.088], [-11.53, 7.678, 21.055], [-12.782, 8.4, 21.077], [-12.781, 9.843, 21.103], [-7.783, 4.069, 21.152], [-7.782, 5.513, 21.146], [-9.031, 6.234, 21.116], [-9.03, 7.678, 21.106], [-10.28, 8.4, 21.073], [-10.279, 9.844, 21.092], [-11.531, 10.565, 21.104], [-11.53, 12.008, 21.141], [-6.533, 6.236, 21.159], [-6.533, 7.678, 21.177], [-7.78, 8.401, 21.151], [-7.78, 9.843, 21.171], [-9.029, 10.564, 21.134], [-9.029, 12.008, 21.149], [-10.281, 12.728, 21.143], [-10.281, 14.172, 21.153], [-4.034, 6.237, 21.144], [-4.032, 7.678, 21.177], [-5.283, 8.4, 21.2], [-5.282, 9.844, 21.215], [-6.531, 10.565, 21.199], [-6.531, 12.008, 21.19], [-7.78, 12.729, 21.164], [-7.782, 14.172, 21.15], [-9.032, 14.894, 21.149], [-9.032, 16.337, 21.155], [0.007, -0.006, 17.022], [-1.725, 2.66, 17.01], [-3.168, -0.172, 17.017], [-4.61, -3.004, 17.008], [-6.049, -5.833, 17.014], [-3.454, 5.322, 17.01], [-4.899, 2.492, 17.018], [-6.34, -0.338, 17.011], [-7.78, -3.17, 17.022], [-5.185, 7.986, 17.023], [-6.627, 5.154, 17.014], [-8.068, 2.326, 17.013], [-9.51, -0.507, 17.008], [-1.538, -0.999, 14.588], [-3.268, 1.665, 14.588], [-4.71, -1.166, 14.588], [-6.152, -3.996, 14.588], [-7.594, -6.827, 14.588], [-4.999, 4.329, 14.588], [-6.441, 1.498, 14.588], [-7.883, -1.332, 14.588], [-1.826, 4.496, 14.588], [-6.729, 6.993, 14.588], [-8.171, 4.163, 14.588], [-9.613, 1.332, 14.588], [-3.557, 7.16, 14.588], [0.0, 0.0, 11.996], [-1.73, 2.664, 11.996], [-3.172, -0.166, 11.996], [-4.614, -2.997, 11.996], [-6.056, -5.828, 11.996], [-3.461, 5.328, 11.996], [-4.903, 2.498, 11.996], [-6.345, -0.333, 11.996], [-7.787, -3.164, 11.996], [-5.191, 7.992, 11.996], [-6.633, 5.162, 11.996], [-8.075, 2.331, 11.996], [-9.517, -0.5, 11.996], [-1.538, -0.999, 9.432], [-3.268, 1.665, 9.432], [-4.71, -1.166, 9.432], [-6.152, -3.996, 9.432], [-7.594, -6.827, 9.432], [-4.999, 4.329, 9.432], [-6.441, 1.498, 9.432], [-7.883, -1.332, 9.432], [-1.826, 4.496, 9.432], [-6.729, 6.993, 9.432], [-8.171, 4.163, 9.432], [-9.613, 1.332, 9.432], [-3.557, 7.16, 9.432], [0.0, 0.0, 7.0], [-1.73, 2.664, 7.0], [-3.172, -0.166, 7.0], [-4.614, -2.997, 7.0], [-6.056, -5.828, 7.0], [-3.461, 5.328, 7.0], [-4.903, 2.498, 7.0], [-6.345, -0.333, 7.0], [-7.787, -3.164, 7.0], [-5.191, 7.992, 7.0], [-6.633, 5.162, 7.0], [-8.075, 2.331, 7.0], [-9.517, -0.5, 7.0]]}, "structure_after_dft": {"cell_A": [[-3.749, 10.823, 0.0], [-7.498, -8.658, 0.0], [0.0, 0.0, 28.215]], "symbols": ["B", "N", "B", "N", "B", "N", "B", "N", "B", "N", "B", "N", "B", "N", "B", "N", "B", "N", "B", "N", "B", "N", "B", "N", "B", "N", "B", "N", "B", "N", "B", "N", "B", "N", "B", "N", "B", "N", "B", "N", "B", "N", "Hf", "Hf", "Hf", "Hf", "Hf", "Hf", "Hf", "Hf", "Hf", "Hf", "Hf", "Hf", "Hf", "Hf", "Hf", "Hf", "Hf", "Hf", "Hf", "Hf", "Hf", "Hf", "Hf", "Hf", "Hf", "Hf", "Hf", "Hf", "Hf", "Hf", "Hf", "Hf", "Hf", "Hf", "Hf", "Hf", "Hf", "Hf", "Hf", "Hf", "Hf", "Hf", "Hf", "Hf", "Hf", "Hf", "Hf", "Hf", "Hf", "Hf", "Hf", "Hf", "Hf", "Hf", "Hf", "Hf", "Hf", "Hf", "Hf", "Hf", "Hf", "Hf", "Hf", "Hf", "Hf"], "positions_A": [[-10.31, -0.273, 19.47], [-10.307, 1.164, 19.719], [-11.552, 1.882, 19.859], [-11.54, 3.277, 19.492], [-12.778, 4.034, 19.476], [-12.788, 5.426, 19.123], [-14.069, 6.175, 18.968], [-14.098, 7.646, 19.079], [-9.05, 1.879, 19.644], [-9.015, 3.307, 19.528], [-10.278, 3.988, 19.142], [-10.244, 5.451, 19.08], [-11.517, 6.169, 18.762], [-11.537, 7.662, 18.932], [-12.839, 8.39, 18.762], [-12.848, 9.863, 19.12], [-7.794, 4.059, 19.483], [-7.753, 5.504, 19.424], [-8.984, 6.212, 18.965], [-8.975, 7.696, 19.12], [-10.255, 8.425, 18.762], [-10.269, 9.887, 19.078], [-11.558, 10.597, 18.964], [-11.561, 12.018, 19.421], [-6.541, 6.234, 19.646], [-6.532, 7.681, 19.721], [-7.774, 8.402, 19.469], [-7.736, 9.852, 19.487], [-8.984, 10.59, 19.136], [-9.027, 12.024, 19.53], [-10.288, 12.705, 19.483], [-10.288, 14.156, 19.521], [-4.101, 6.243, 19.139], [-4.086, 7.692, 19.49], [-5.287, 8.4, 19.86], [-5.288, 9.826, 20.12], [-6.524, 10.539, 19.86], [-6.525, 11.976, 19.725], [-7.773, 12.707, 19.65], [-7.799, 14.122, 19.427], [-9.031, 14.88, 19.484], [-9.072, 16.313, 19.528], [0.02, 0.099, 17.066], [-1.766, 2.732, 16.861], [-3.272, -0.202, 17.072], [-4.657, -3.062, 16.858], [-6.135, -5.774, 16.813], [-3.376, 5.368, 16.813], [-4.942, 2.473, 17.29], [-6.353, -0.426, 16.812], [-7.788, -3.164, 16.671], [-5.118, 7.924, 17.069], [-6.593, 5.139, 17.289], [-8.074, 2.378, 17.285], [-9.441, -0.502, 16.858], [-1.538, -0.999, 14.396], [-3.268, 1.665, 14.396], [-4.71, -1.166, 14.396], [-6.152, -3.996, 14.396], [-7.594, -6.827, 14.396], [-4.999, 4.329, 14.396], [-6.441, 1.498, 14.396], [-7.883, -1.332, 14.396], [-1.826, 4.496, 14.396], [-6.729, 6.993, 14.396], [-8.171, 4.163, 14.396], [-9.613, 1.332, 14.396], [-3.557, 7.16, 14.396], [0.0, 0.0, 11.909], [-1.73, 2.664, 11.909], [-3.172, -0.166, 11.909], [-4.614, -2.997, 11.909], [-6.056, -5.828, 11.909], [-3.461, 5.328, 11.909], [-4.903, 2.498, 11.909], [-6.345, -0.333, 11.909], [-7.787, -3.164, 11.909], [-5.191, 7.992, 11.909], [-6.633, 5.162, 11.909], [-8.075, 2.331, 11.909], [-9.517, -0.5, 11.909], [-1.538, -0.999, 9.312], [-3.268, 1.665, 9.312], [-4.71, -1.166, 9.312], [-6.152, -3.996, 9.312], [-7.594, -6.827, 9.312], [-4.999, 4.329, 9.312], [-6.441, 1.498, 9.312], [-7.883, -1.332, 9.312], [-1.826, 4.496, 9.312], [-6.729, 6.993, 9.312], [-8.171, 4.163, 9.312], [-9.613, 1.332, 9.312], [-3.557, 7.16, 9.312], [0.0, 0.0, 6.946], [-1.73, 2.664, 6.946], [-3.172, -0.166, 6.946], [-4.614, -2.997, 6.946], [-6.056, -5.828, 6.946], [-3.461, 5.328, 6.946], [-4.903, 2.498, 6.946], [-6.345, -0.333, 6.946], [-7.787, -3.164, 6.946], [-5.191, 7.992, 6.946], [-6.633, 5.162, 6.946], [-8.075, 2.331, 6.946], [-9.517, -0.5, 6.946]]}}], "notes_on_the_results": {"notes": ["in the first cell, the atoms of the sheet's lowest plane lie from 1.89 to 3.26 Å over the contact's top plane, and the barriers are means over places that differ by up to 1.16 eV", "in the first cell, a second start, pressed to 2.2 Å from the contact, found a lower, close minimum, which is the one given", "in the second cell, the atoms of the sheet's lowest plane lie from 1.78 to 3.14 Å over the contact's top plane, and the barriers are means over places that differ by up to 1.08 eV", "in the second cell, a second start, pressed to 2.2 Å from the contact, found a lower, close minimum, which is the one given", "the sheet is chemically bound, by over 1 J/m², so mixed states may lie in its gap, and the barriers only say where the free sheet's edges would lie"]}, "run_times": ["starting structure from the learned potential PET-MAD, 2 runs (94 to 107 atoms): 51 to 56 s each on 16 vCPUs (AMD EPYC).", "r²SCAN+rVV10 relaxation in our DFT code, 4 runs (94 atoms): 242 to 5,445 s each on 16 vCPUs (AMD EPYC, Intel Xeon).", "r²SCAN+rVV10 single point in our DFT code, 2 runs (94 to 107 atoms): 314 to 447 s each on 60 vCPUs (AMD EPYC).", "r²SCAN+rVV10 single points on the whole and its two parts in our DFT code (94 atoms): 405 s on 16 vCPUs (AMD EPYC).", "r²SCAN+rVV10 relaxation in our DFT code, 3 runs (107 atoms): 666 to 3,908 s each on 60 vCPUs (AMD EPYC, Intel Xeon).", "r²SCAN+rVV10 single points on the whole and its two parts in our DFT code (107 atoms): 250 s on 60 vCPUs (AMD EPYC)."]}